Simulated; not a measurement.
{"material": "amorphous Co₇₈Ta₁₁C₆Mo₅", "nominal_atomic_percent": {"C": 6.0, "Co": 78.0, "Mo": 5.0, "Ta": 11.0}, "how_its_cells_were_made": "The learned potential PET-OMat-S 1.0 cooled 4 melts of about 100 atoms (starting temperature 3800 to 4300 K) at 110 to 120 K/ps, with its pressure corrected to DFT's, to 45% of their starting temperature, and then to 300 K in a few ps. VASP, in r²SCAN at one k-point, with collinear spin from a ferromagnetic start, then relaxed each glass's atoms and volume at 0 K. So fast a quench leaves more disorder than a real glass has, and the composition may really crystallise or unmix.", "cell": "Number 4 of 4. One cell's values scatter about the glass's.", "atoms_in_the_cell": {"C": 6, "Co": 79, "Mo": 5, "Ta": 11}, "structure": {"method": "A learned potential's quench, relaxed in r²SCAN by VASP.", "cubic_cell_side_angstrom": 10.552, "positions_angstrom": {"C": [[9.68, 7.58, 0.32], [2.23, 6.76, 1.49], [0.09, 3.49, 0.88], [0.35, 3.63, 5.06], [7.82, 5.24, 6.74], [4.81, 3.93, 0.96]], "Co": [[3.57, 7.46, 0.34], [1.76, 3.13, 8.95], [6.14, 1.99, 3.61], [1.93, 5.86, 3.1], [8.72, 8.81, 3.76], [10.4, 6.76, 4.26], [4.24, 9.47, 5.76], [7.25, 10.22, 0.15], [10.17, 6.67, 1.97], [5.29, 7.1, 9.29], [5.47, 0.72, 6.66], [3.29, 2.92, 0.27], [4.28, 7.78, 7.32], [9.67, 2.19, 5.07], [2.25, 10.06, 4.27], [7.71, 2.31, 9.69], [8.22, 0.7, 3.77], [0.39, 8.69, 2.99], [10.08, 1.58, 8.26], [4.34, 6.69, 2.85], [4.72, 2.83, 5.39], [6.48, 3.56, 1.86], [5.75, 0.84, 9.21], [1.32, 5.2, 5.4], [9.37, 4.73, 5.5], [0.08, 0.32, 3.75], [5.06, 4.79, 7.06], [2.57, 1.25, 2.11], [9.69, 9.41, 10.17], [2.76, 3.71, 6.75], [8.58, 3.26, 7.25], [6.61, 6.88, 7.25], [0.78, 0.69, 6.05], [4.89, 9.37, 10.04], [1.06, 10.28, 1.28], [4.08, 3.24, 2.83], [10.46, 9.71, 7.84], [1.6, 9.54, 9.46], [2.99, 6.04, 6.87], [3.4, 5.15, 1.32], [1.05, 1.86, 0.15], [8.14, 3.21, 3.57], [10.2, 1.9, 2.17], [1.05, 8.04, 0.59], [9.16, 10.18, 1.87], [1.12, 5.23, 8.19], [6.09, 9.19, 7.91], [3.11, 0.59, 10.25], [6.92, 4.2, 5.47], [9.45, 1.08, 10.55], [1.74, 0.92, 8.13], [7.32, 1.76, 5.68], [2.35, 7.43, 8.83], [3.85, 9.87, 1.6], [6.55, 7.55, 3.38], [2.05, 9.28, 6.83], [7.79, 1.59, 1.64], [1.77, 3.43, 1.94], [5.55, 3.31, 9.91], [8.58, 8.47, 7.25], [3.14, 0.99, 6.12], [8.71, 3.76, 1.15], [9.16, 5.88, 7.89], [10.46, 7.36, 9.09], [2.53, 8.29, 2.51], [5.74, 8.24, 1.26], [0.45, 3.28, 6.92], [3.64, 4.95, 4.73], [6.36, 2.73, 7.59], [3.81, 10.12, 8.11], [4.65, 8.9, 3.6], [4.28, 0.71, 3.8], [6.52, 10.09, 2.57], [5.09, 6.88, 5.27], [9.07, 10.55, 5.86], [8.14, 8.08, 1.49], [8.8, 5.91, 0.02], [5.7, 4.92, 3.65], [0.12, 8.99, 5.32]], "Mo": [[5.97, 5.79, 0.8], [8.22, 6.93, 5.4], [2.52, 7.55, 4.89], [9.84, 3.81, 9.46], [0.55, 7.13, 6.73]], "Ta": [[7.7, 7.86, 9.51], [2.02, 2.5, 4.37], [3.71, 5.11, 9.27], [7.94, 0.33, 8.06], [4.01, 2.26, 8.25], [8.04, 5.71, 2.79], [6.77, 9.42, 5.38], [5.23, 1.46, 1.09], [7.06, 4.9, 8.92], [10.45, 4.33, 3.09], [1.09, 5.4, 0.25]]}}, "density": {"method": "The volume that VASP's r²SCAN gave after the learned potential's quench.", "known_error": "Against 31 measured amorphous metals it was 3% high on average, and its root-mean-square error in a change was 9%.", "g_per_cm3": 10.2}}